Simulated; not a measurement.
{"formula": "Cu2MgSiS4", "space_group": "Pmn2_1", "property": "relaxed structure and ground state", "method": {"name": "revPBE+D3", "program": "dft", "in_general": "The crystal is relaxed with density functional theory in a plane-wave PAW code, using revPBE+D3, with spin. That is revPBE, a GGA functional, with the D3(BJ) correction for dispersion forces. DFT starts from a learned potential's guess (PET-MAD or PET-OMat) where that lies near the starting structure, and from the starting structure too where the guess goes far. A few collinear magnetic orders are tried wherever a moment survives, and the relaxation keeps the starting symmetry unless such an order lowers it. All this is at 0 K, for perfectly ordered crystals, without zero-point energy, spin–orbit coupling or a Hubbard U."}, "values": {"volume_Å3_per_atom": 17.98, "density_g_per_cm3": 3.55, "formation_energy_eV_per_atom": -0.715, "band_gap_eV": 2.02, "least_direct_gap_eV": 2.02, "magnetic_order": "none"}, "structure": {"cell": {"a": 7.45, "b": 6.309, "c": 6.12}, "sites": [["Cu", "4b", 0.2476, 0.1792, 0], ["Mg", "2a", 0, 0.3445, 0.4874], ["Si", "2a", 0, 0.6783, 0.989], ["S", "2a", 0, 0.3564, 0.8839], ["S", "2a", 0, 0.6963, 0.337], ["S", "4b", 0.2305, 0.8398, 0.8667]], "relaxed_in": "revPBE+D3", "starting_structure": "a measured one from the Crystallography Open Database", "before_relaxation": {"space_group": "Pmn2_1", "cell": {"a": 7.563, "b": 6.448, "c": 6.179}, "sites": [["Cu", "4b", 0.2474, 0.1775, 0], ["Mg", "2a", 0, 0.3456, 0.4927], ["Si", "2a", 0, 0.6773, 0.9934], ["S", "2a", 0, 0.3632, 0.8857], ["S", "2a", 0, 0.6917, 0.3361], ["S", "4b", 0.2286, 0.8357, 0.8725]]}}, "measured": ["Measured at an unlisted temperature: a = 7.563 Å, b = 6.448 Å and c = 6.179 Å (Liu et al., Journal of Solid State Chemistry, 2013; COD 1562593). The relaxed volume is 4.5% smaller. In the measured cell, the relaxed fractional coordinates put every atom within 0.05 Å of its measured place."], "notes_on_the_results": {"notes": ["Relaxed Cu₂MgSiS₄: space group Pmn2_1, 16 atoms in the primitive cell, 17.98 Å³ per atom, 3.55 g/cm³", "Neighbours: Cu has 4 S (1 at 2.25, 2 at 2.27 and 1 at 2.29 Å) [CuS₄ tetrahedron, angles 102 to 113°]. Mg has 4 S (1 at 2.40 and 3 at 2.43 Å) [MgS₄ tetrahedron]. Si has 4 S at 2.13 Å [SiS₄ tetrahedron]. S1 has 1 Si at 2.13 Å, 2 Cu at 2.27 Å and 1 Mg at 2.43 Å. S2 has 1 Si at 2.13 Å, 2 Cu at 2.27 Å and 1 Mg at 2.40 Å. S3 has 1 Si at 2.13 Å, 2 Cu at 2.25 and 2.29 Å and 1 Mg at 2.43 Å. The shortest Cu–Mg distance is 3.55 Å, Cu–Si 3.65 Å, Cu–Cu 3.69 Å and Mg–Si 3.71 Å.", "Formation energy: −0.715 eV per atom, from fcc Cu (space group Fm-3m), hcp Mg (space group P6_3/mmc), Si (space group Fd-3m) and orthorhombic S₈ (space group Fddd).", "Magnetism: no moments survive from a start with parallel spins.", "Band gap (revPBE+D3): 2.02 eV, direct, at Γ."]}, "run_times": {"this_calculation": ["revPBE+D3 single point, 2 runs (16 atoms): 15 s (150 k-points) and 20 s (36 k-points, spin-polarised) on 4 vCPUs (AMD EPYC).", "revPBE+D3 relaxation (16 atoms, 36 k-points, 5 steps): 19 s on 4 vCPUs (AMD EPYC).", "revPBE+D3 single point with band energies, 2 runs (16 atoms, 36 k-points): 9 s (bands at 12 k-points) and 30 s (bands at 72 k-points) on 4 vCPUs.", "s-dftd3, D3 dispersion energies at several volumes (16 atoms): 2 s on 4 vCPUs (AMD EPYC).", "Together these used 6.3 vCPU-minutes."]}}